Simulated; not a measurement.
{"formula": "NaPrO2", "space_group": "I4_1/amd", "property": "large polarons", "method": {"name": "r²SCAN, by Fröhlich's model and Feynman's solution of it, from the band masses, the Born charges and the vibrations at Γ", "program": "our DFT code", "known_error": "In our tests on six simple semiconductors and halides, the electrons' coupling lay within 20% of the value that follows from measurements in five (listed by Devreese, arXiv:cond-mat/0004497) and was half of it in CuCl (whose measured phonon we took from memory), and holes, edges of d or f bands and compounds of Pb, Bi or Po weren't tested; none of those tests used our PAW files with 4f in the core."}, "notes": ["With 4f held in the core, the band edges are those of the other electrons, and the real crystal may have a 4f level between them.", "Masses are in electron masses, at the polar phonons' energy from each band edge, and α is the Fröhlich coupling. The model leaves out short-range forces, which can trap a carrier whatever its α.", "Here k is in the reciprocal vectors of the cell that is given.", "The remaining notes are on the crystal's structure and ground state.", "Pr is calculated as trivalent, with its 4f electrons held in the core, so their moment and levels are left out. Its PAW file is pslibrary's, regenerated with an added f projector that was set by agreement with VASP.", "Pr's filled 4f level can really lie above the anions' bands, and narrow the gap greatly.", "The gap in r²SCAN is usually too narrow, unless a real 4f level lies inside it."], "caution": "The crystal's structure or ground state is in some doubt; see the notes after the results.", "structure": {"origin_choice": 2, "cell": {"a": 4.784, "c": 11.135}, "sites": [["Na", "4a", 0, 0.75, 0.125], ["Pr", "4b", 0, 0.25, 0.375], ["O", "8e", 0, 0.25, 0.156]], "relaxed_in": "r²SCAN", "starting_structure": "a calculated one from the Materials Project"}, "values": {"electron_frohlich_coupling": 2.15, "electron_polaron_binding_meV": 130, "electron_polaron_mass_m_e": 0.64, "hole_frohlich_coupling": 5.56, "hole_polaron_binding_meV": null, "hole_polaron_mass_m_e": null, "mean_longitudinal_polar_phonon_meV": 58}, "ground_state": {"method": "r²SCAN", "program": "our DFT code", "energy_above_hull_meV_per_atom": 0, "magnetic_order_without_4f_moments": "none"}, "notes_on_the_results": {"notes": ["ε∞ is 3.68 and ε₀ is 18.1, and 1/ε∞ − 1/ε₀, as a mean over directions, is 0.214. The longitudinal polar modes that screen most lie between 40 and 70 meV.", "Electrons, at Γ: the conductivity mass is 0.42, and α uses ⟨√m⟩² = 0.42. Summed over the polar modes, α is 2.15, and with a mean phonon of 59 meV the length √(ħ/2mω) is 12.5 Å. The polaron is bound by 130 meV, and its mass is 0.64.", "Holes, at the zone-boundary point k = (0, 0, 1): the conductivity mass is 1.0, and α uses ⟨√m⟩² = 2.6, over 2 bands. Summed over the polar modes, α is 5.56, and with a mean phonon of 57 meV the length √(ħ/2mω) is 5.0 Å. The polaron is bound by 350 meV, and its mass is 5.9. The bands' mixing, which is left out, would make the polaron heavier. By direction and band, the masses run from about 0.33 to 29 or more, so one mass stands for them only roughly. The polaron's binding and mass count as no value, since so strongly coupled a carrier may well trap itself and hop, which a large polaron's model doesn't describe. The conductivity mass and the polaron's mass are unsure, since they depend on how the band is interpolated and averaged between the calculated directions. At Γ the valence bands are within 0.04 eV of this edge, which a parabola with that conductivity mass wouldn't be, so the holes' values are rough.", "Each band within 0.12 eV of an edge is calculated out to 0.4 Å⁻¹ from it, and interpolated smoothly between the calculated directions. The conductivity mass is from the carriers' mean squared speed in those bands, by Boltzmann's weights. Their kT is set to two fifths of the phonons' energy, so that a parabolic band's current would be carried at that energy.", "For the coupling and the range of masses, a band is taken as a parabola in each direction, which understates α and the polaron's mass where it flattens further out. Where it doesn't reach the phonons' energy, the parabola is fitted where it comes nearest to that, and is rough. In the coupling, a split-off band counts by its Boltzmann factor at 300 K, or is left out if it's over 0.04 eV away and flat in some direction. A polaron's mass is the conductivity mass times the factor that Feynman's whole solution gives for the ellipsoid that best fits its band.", "The remaining notes are on the crystal's structure and ground state.", "Learned potentials relaxed some other structures of this formula and put them higher, and DFT didn't calculate them, so one may still be lower."]}, "run_times": {"this_property": ["Our DFT code, r²SCAN DFPT Γ-point phonons, permittivity and Born charges with their ground state (8 atoms, 75 k-points, 144-point k-mesh for the field's response in a reduced basis, 384-point k-mesh for the sum of the electric susceptibility): 3.3 min on 4 vCPUs (AMD EPYC).", "Our DFT code, r²SCAN single point with band energies, 2 runs (8 atoms, 75 k-points, bands at 49 k-points): 6 to 8 s each on 4 vCPUs (AMD EPYC).", "Our DFT code, r²SCAN single point with band energies (8 atoms, 75 k-points, bands at 169 k-points): 13 s on 16 vCPUs (Intel Xeon).", "Together these used 17 vCPU-minutes."]}}